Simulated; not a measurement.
{"formula": "Ta2V2C3", "space_group": "C2/m", "property": "surface energy and work function", "of": {"face": "(1 0 0)", "termination": "half a plane of C, with Ta at 1.16 Å beneath it as cut"}, "method": {"name": "r²SCAN on a slab", "program": "dft", "known_error": "In our r²SCAN tests, work functions were 0.2 eV too low on average and up to 0.7 (37 faces of 16 crystals), and five elements' mean surface energies within 21% of measurement; compounds' are untested."}, "notes": ["The surface stress is rough: in our test on one face of a metal, it went from 0.8 to 1.9 N/m with the mesh and the thickness.", "The cut leaves half of one plane on each side, and a face that ends in a whole plane can have very different values.", "The cut breaks 25.1 Ta–V (3.05 Å), 12.6 Ta–C (2.20 Å), 6.3 Ta–Ta (3.16 Å) and 6.3 V–C (2.03 Å) bonds per nm², for the two new faces together.", "The slab is bare and stoichiometric. A learned potential (PET-OMat) chose its cut and starting positions, from which r²SCAN relaxed it. A reconstruction may have been missed, and no other thickness was tried.", "The values leave out spin–orbit coupling."], "values": {"surface_energy_J_per_m2": 3.19, "work_function_eV": 5.17, "tensile_surface_stress_averaged_over_directions_N_per_m": 1.8, "outer_atoms_move_out_from_slab_middle_A": {"C": -0.14}}, "structure": {"cell": {"a": 10.317, "b": 3.064, "c": 5.201, "beta": 106.11}, "sites": [["Ta", "4i", 0.3832, 0, 0.1426], ["V", "4i", 0.1466, 0, 0.3519], ["C", "2a", 0, 0, 0], ["C", "4i", 0.2475, 0, 0.7471]], "relaxed_in": "r²SCAN", "starting_structure": "a calculated one from the Alexandria database", "slab": {"atoms": 42, "thickness_A": 14.9, "surface_cell": {"a": 5.2, "b": 6.13, "gamma": 90.0}}}, "ground_state": {"method": "r²SCAN", "program": "dft", "energy_above_hull_meV_per_atom": 2, "magnetic_order": "none"}, "notes_on_the_results": {"notes": ["Another cut of this face gives 3.43 J/m², as the mean of its two sides."]}, "run_times": {"this_property": ["The learned potential PET-OMat, first guess at the structure, which DFT may not use (7 atoms): 9 s on 4 vCPUs (AMD EPYC).", "The learned potential PET-OMat, screening and relaxations of candidate slabs, 3 runs (at most 112 atoms): from 30 s (1 face) to 1.8 min (15 faces) on 16 vCPUs, summing to 3.4 min.", "r²SCAN relaxation in a fixed cell (35 atoms, 36 k-points, cell with vacuum, 6 steps): 4 s on one H100 GPU.", "r²SCAN single point, 2 runs: 20 s (7 atoms, 2,430 k-points) and 40 s (35 atoms, 81 k-points, cell with vacuum) on 16 vCPUs (AMD EPYC).", "r²SCAN single point (7 atoms, 2,574 k-points): 63 s on 4 vCPUs (Intel Xeon 6975P-C).", "r²SCAN relaxation in a fixed cell, 3 runs (cell with vacuum, 6 steps): from 23 s (21 atoms, 84 k-points) to 56 s (42 atoms, 42 k-points) on 16 vCPUs (AMD EPYC), summing to 1.9 min.", "r²SCAN single point, 5 runs: from 21 s (7 atoms, 2,772 k-points) to 64 s (42 atoms, 99 k-points, cell with vacuum) on 16 vCPUs, summing to 3.1 min.", "Together these used 2.6 vCPU-hours and 4 s of an H100.", "These runs were for 4 cuts of its faces together."]}}